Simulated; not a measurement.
{"series": "On the (110) face of a rutile difluoride, a metal atom takes 2 HCOO in exchange for the surface's halide", "what_changes": "the compound", "about": "These values are gathered from the members' own records, and the series may have further members that aren't given here. A pair of members is compared in the methods that have both. The methods disagree on it if two put it in opposite orders, each by more than any stated margin, and it's otherwise too close to tell if one is within that margin. Signs are counted likewise. A percentage is null where the mean size is within the margin. Agreement between methods doesn't show that they're right.", "quantities": [{"quantity": "the energy to take up the last ligand from its acid, in eV", "methods_and_checks": ["A model of a step in thermal atomic layer etching. Materials and reagents are varied systematically, so this pair needn't be a known or workable etch. Each value is the energy of its equation's right side less the left, so a large positive one is a very unfavourable step. What isn't in square brackets is a gas. Each gas is the one written molecule, though some would condense or form dimers, as those of Al and Ga do strongly. Plane-wave PAW DFT, with no zero-point terms. Learned potentials proposed the structures, r²SCAN+rVV10 converged them, and any other method is a single point on those. RPBE has no dispersion term, so can put a state that dispersion binds, as it does a large adsorbed molecule, far too high. This sort missed our check against the temperatures at which chlorosilanes and TiCl₄ begin to etch fluoride powders, which tests only an order. Over 17 cases, the energy of an atom's whole removal from one flat face in r²SCAN+rVV10 put 28 of 38 like pairs (74%) in the measured order, where the mark was 75% and chance gives 50%. Those cases rest on seven slabs, and no other ligand or sort of surface was tested. With two or more ligands on the atom, one search alone can miss a far lower form. "], "members": [{"member": "MgF₂", "note": "[Mg with 1 HCOO] + HCOOH → [Mg with 2 HCOO] + HF. By a learned potential, the surface with 2 HCOO on its Mg atom and 2 F fewer is metastable by about 0.5 eV.", "r²SCAN+rVV10": 0.2, "HSE06-D3(BJ)": 0.22, "rev-vdW-DF2": 0.33, "RPBE": 0.84, "ωB97M-V": 0.15}, {"member": "NiF₂", "note": "[Ni with 1 HCOO] + HCOOH → [Ni with 2 HCOO] + HF. With 2 HCOO, a form with a ligand on a neighbouring atom may lie lower.", "r²SCAN+rVV10": -0.39, "HSE06-D3(BJ)": -0.25, "rev-vdW-DF2": -0.36, "RPBE": 0.25, "ωB97M-V": -0.35}, {"member": "ZnF₂", "note": "[Zn with 1 HCOO] + HCOOH → [Zn with 2 HCOO] + HF. By a learned potential, the surface with 2 HCOO on its Zn atom and 2 F fewer is metastable by about 0.2 eV.", "r²SCAN+rVV10": -0.17, "HSE06-D3(BJ)": -0.06, "rev-vdW-DF2": -0.04, "RPBE": 0.55, "ωB97M-V": -0.16}], "agreement": {"margin": 0.03, "all methods but RPBE": {"on_each_member's_sign": {"agree": 3, "disagree": 0}, "on_each_pair's_order": {"agree": 3, "disagree": 0}}, "all methods": {"on_each_member's_sign": {"agree": 1, "disagree": 2}, "on_each_pair's_order": {"agree": 3, "disagree": 0}}, "HSE06-D3(BJ) against r²SCAN+rVV10": {"on_each_member's_sign": {"agree": 3, "disagree": 0}, "on_each_pair's_order": {"agree": 3, "disagree": 0}, "mean_difference": 0.09, "mean_absolute_difference_as_percent_of_the_mean_size": 35.5, "mean_absolute_difference_in_changes_between_members_as_percent_of_their_mean_size": 20.3}, "rev-vdW-DF2 against r²SCAN+rVV10": {"on_each_member's_sign": {"agree": 3, "disagree": 0}, "on_each_pair's_order": {"agree": 3, "disagree": 0}, "mean_difference": 0.0967, "mean_absolute_difference_as_percent_of_the_mean_size": 38.2, "mean_absolute_difference_in_changes_between_members_as_percent_of_their_mean_size": 16.9}, "ωB97M-V against r²SCAN+rVV10": {"on_each_member's_sign": {"agree": 3, "disagree": 0}, "on_each_pair's_order": {"agree": 3, "disagree": 0}, "mean_difference": 0.0, "mean_absolute_difference_as_percent_of_the_mean_size": 13.2, "mean_absolute_difference_in_changes_between_members_as_percent_of_their_mean_size": 15.3}, "RPBE against r²SCAN+rVV10": {"on_each_member's_sign": {"agree": 1, "disagree": 2}, "on_each_pair's_order": {"agree": 3, "disagree": 0}, "mean_difference": 0.667, "mean_absolute_difference_as_percent_of_the_mean_size": 263.2, "mean_absolute_difference_in_changes_between_members_as_percent_of_their_mean_size": 13.6}}}, {"quantity": "the energy for the atom to leave with its ligands, in eV", "methods_and_checks": ["A model of a step in thermal atomic layer etching. Materials and reagents are varied systematically, so this pair needn't be a known or workable etch. Each value is the energy of its equation's right side less the left, so a large positive one is a very unfavourable step. What isn't in square brackets is a gas. Each gas is the one written molecule, though some would condense or form dimers, as those of Al and Ga do strongly. Plane-wave PAW DFT, with no zero-point terms. Learned potentials proposed the structures, r²SCAN+rVV10 converged them, and any other method is a single point on those. RPBE has no dispersion term, so can put a state that dispersion binds, as it does a large adsorbed molecule, far too high. This sort missed our check against the temperatures at which chlorosilanes and TiCl₄ begin to etch fluoride powders, which tests only an order. Over 17 cases, the energy of an atom's whole removal from one flat face in r²SCAN+rVV10 put 28 of 38 like pairs (74%) in the measured order, where the mark was 75% and chance gives 50%. Those cases rest on seven slabs, and no other ligand or sort of surface was tested. With two or more ligands on the atom, one search alone can miss a far lower form. "], "members": [{"member": "MgF₂", "note": "[Mg with 2 HCOO] → [vacancy] + Mg(HCOO)₂. By a learned potential, the surface with 2 HCOO on its Mg atom and 2 F fewer is metastable by about 0.5 eV. In r²SCAN+rVV10 the vacancy can heal by 1.0 eV.", "r²SCAN+rVV10": 5.5, "HSE06-D3(BJ)": 5.21, "rev-vdW-DF2": 4.66, "RPBE": 2.81, "ωB97M-V": 5.37}, {"member": "NiF₂", "note": "[Ni with 2 HCOO] → [vacancy] + Ni(HCOO)₂. With 2 HCOO, a form with a ligand on a neighbouring atom may lie lower. In r²SCAN+rVV10 another spin of Ni(HCOO)₂ lies within 0.3 eV, which the other methods didn't calculate and may prefer. In r²SCAN+rVV10 the vacancy can heal by 0.9 eV. HSE06-D3(BJ) is less sure here.", "r²SCAN+rVV10": 5.87, "HSE06-D3(BJ)": 5.22, "rev-vdW-DF2": 4.58, "RPBE": 2.31, "ωB97M-V": 5.86}, {"member": "ZnF₂", "note": "[Zn with 2 HCOO] → [vacancy] + Zn(HCOO)₂. By a learned potential, the surface with 2 HCOO on its Zn atom and 2 F fewer is metastable by about 0.2 eV. In r²SCAN+rVV10 the vacancy can heal by 0.7 eV.", "r²SCAN+rVV10": 4.29, "HSE06-D3(BJ)": 3.68, "rev-vdW-DF2": 3.28, "RPBE": 1.12, "ωB97M-V": 4.12}], "agreement": {"margin": 0.03, "all methods but RPBE": {"on_each_member's_sign": {"agree": 3, "disagree": 0}, "on_each_pair's_order": {"agree": 2, "disagree": 1}}, "all methods": {"on_each_member's_sign": {"agree": 3, "disagree": 0}, "on_each_pair's_order": {"agree": 2, "disagree": 1}}, "HSE06-D3(BJ) against r²SCAN+rVV10": {"on_each_member's_sign": {"agree": 3, "disagree": 0}, "on_each_pair's_order": {"agree": 2, "disagree": 0, "too_close_to_tell": 1}, "mean_difference": -0.517, "mean_absolute_difference_as_percent_of_the_mean_size": 9.9, "mean_absolute_difference_in_changes_between_members_as_percent_of_their_mean_size": 22.8}, "rev-vdW-DF2 against r²SCAN+rVV10": {"on_each_member's_sign": {"agree": 3, "disagree": 0}, "on_each_pair's_order": {"agree": 2, "disagree": 1}, "mean_difference": -1.05, "mean_absolute_difference_as_percent_of_the_mean_size": 20.1, "mean_absolute_difference_in_changes_between_members_as_percent_of_their_mean_size": 28.5}, "ωB97M-V against r²SCAN+rVV10": {"on_each_member's_sign": {"agree": 3, "disagree": 0}, "on_each_pair's_order": {"agree": 3, "disagree": 0}, "mean_difference": -0.103, "mean_absolute_difference_as_percent_of_the_mean_size": 2.0, "mean_absolute_difference_in_changes_between_members_as_percent_of_their_mean_size": 10.1}, "RPBE against r²SCAN+rVV10": {"on_each_member's_sign": {"agree": 3, "disagree": 0}, "on_each_pair's_order": {"agree": 2, "disagree": 1}, "mean_difference": -3.14, "mean_absolute_difference_as_percent_of_the_mean_size": 60.2, "mean_absolute_difference_in_changes_between_members_as_percent_of_their_mean_size": 55.1}}}, {"quantity": "the energy of the whole removal from this site, in eV", "methods_and_checks": ["A model of a step in thermal atomic layer etching. Materials and reagents are varied systematically, so this pair needn't be a known or workable etch. Each value is the energy of its equation's right side less the left, so a large positive one is a very unfavourable step. What isn't in square brackets is a gas. Each gas is the one written molecule, though some would condense or form dimers, as those of Al and Ga do strongly. Plane-wave PAW DFT, with no zero-point terms. Learned potentials proposed the structures, r²SCAN+rVV10 converged them, and any other method is a single point on those. RPBE has no dispersion term, so can put a state that dispersion binds, as it does a large adsorbed molecule, far too high. This sort missed our check against the temperatures at which chlorosilanes and TiCl₄ begin to etch fluoride powders, which tests only an order. Over 17 cases, the energy of an atom's whole removal from one flat face in r²SCAN+rVV10 put 28 of 38 like pairs (74%) in the measured order, where the mark was 75% and chance gives 50%. Those cases rest on seven slabs, and no other ligand or sort of surface was tested. With two or more ligands on the atom, one search alone can miss a far lower form. "], "members": [{"member": "MgF₂", "note": "[surface] + 2 HCOOH → [vacancy] + Mg(HCOO)₂ + 2 HF. In r²SCAN+rVV10 the vacancy can heal by 1.0 eV.", "r²SCAN+rVV10": 5.31, "HSE06-D3(BJ)": 5.05, "rev-vdW-DF2": 4.7, "RPBE": 3.76, "ωB97M-V": 5.11}, {"member": "NiF₂", "note": "[surface] + 2 HCOOH → [vacancy] + Ni(HCOO)₂ + 2 HF. In r²SCAN+rVV10 another spin of Ni(HCOO)₂ lies within 0.3 eV, which the other methods didn't calculate and may prefer. In r²SCAN+rVV10 the vacancy can heal by 0.9 eV. HSE06-D3(BJ) is less sure here.", "r²SCAN+rVV10": 4.7, "HSE06-D3(BJ)": 4.3, "rev-vdW-DF2": 3.52, "RPBE": 2.34, "ωB97M-V": 4.71}, {"member": "ZnF₂", "note": "[surface] + 2 HCOOH → [vacancy] + Zn(HCOO)₂ + 2 HF. In r²SCAN+rVV10 the vacancy can heal by 0.7 eV.", "r²SCAN+rVV10": 3.51, "HSE06-D3(BJ)": 3.08, "rev-vdW-DF2": 2.75, "RPBE": 1.66, "ωB97M-V": 3.34}], "agreement": {"margin": 0.03, "all methods but RPBE": {"on_each_member's_sign": {"agree": 3, "disagree": 0}, "on_each_pair's_order": {"agree": 3, "disagree": 0}}, "all methods": {"on_each_member's_sign": {"agree": 3, "disagree": 0}, "on_each_pair's_order": {"agree": 3, "disagree": 0}}, "HSE06-D3(BJ) against r²SCAN+rVV10": {"on_each_member's_sign": {"agree": 3, "disagree": 0}, "on_each_pair's_order": {"agree": 3, "disagree": 0}, "mean_difference": -0.363, "mean_absolute_difference_as_percent_of_the_mean_size": 8.1, "mean_absolute_difference_in_changes_between_members_as_percent_of_their_mean_size": 9.4}, "rev-vdW-DF2 against r²SCAN+rVV10": {"on_each_member's_sign": {"agree": 3, "disagree": 0}, "on_each_pair's_order": {"agree": 3, "disagree": 0}, "mean_difference": -0.85, "mean_absolute_difference_as_percent_of_the_mean_size": 18.9, "mean_absolute_difference_in_changes_between_members_as_percent_of_their_mean_size": 31.7}, "ωB97M-V against r²SCAN+rVV10": {"on_each_member's_sign": {"agree": 3, "disagree": 0}, "on_each_pair's_order": {"agree": 3, "disagree": 0}, "mean_difference": -0.12, "mean_absolute_difference_as_percent_of_the_mean_size": 2.8, "mean_absolute_difference_in_changes_between_members_as_percent_of_their_mean_size": 11.7}, "RPBE against r²SCAN+rVV10": {"on_each_member's_sign": {"agree": 3, "disagree": 0}, "on_each_pair's_order": {"agree": 3, "disagree": 0}, "mean_difference": -1.92, "mean_absolute_difference_as_percent_of_the_mean_size": 42.6, "mean_absolute_difference_in_changes_between_members_as_percent_of_their_mean_size": 45.0}}}, {"quantity": "the energy of the whole removal from the bulk crystal, in eV", "methods_and_checks": ["A model of a step in thermal atomic layer etching. Materials and reagents are varied systematically, so this pair needn't be a known or workable etch. Each value is the energy of its equation's right side less the left, so a large positive one is a very unfavourable step. What isn't in square brackets is a gas. Each gas is the one written molecule, though some would condense or form dimers, as those of Al and Ga do strongly. Plane-wave PAW DFT, with no zero-point terms. Learned potentials proposed the structures, r²SCAN+rVV10 converged them, and any other method is a single point on those. RPBE has no dispersion term, so can put a state that dispersion binds, as it does a large adsorbed molecule, far too high. This sort missed our check against the temperatures at which chlorosilanes and TiCl₄ begin to etch fluoride powders, which tests only an order. Over 17 cases, the energy of an atom's whole removal from one flat face in r²SCAN+rVV10 put 28 of 38 like pairs (74%) in the measured order, where the mark was 75% and chance gives 50%. Those cases rest on seven slabs, and no other ligand or sort of surface was tested. With two or more ligands on the atom, one search alone can miss a far lower form. "], "members": [{"member": "MgF₂", "note": "[Mg's share of the crystal] + 2 HCOOH → Mg(HCOO)₂ + 2 HF.", "r²SCAN+rVV10": 3.48, "HSE06-D3(BJ)": 3.34, "rev-vdW-DF2": 3.1, "RPBE": 2.42, "ωB97M-V": 3.33}, {"member": "NiF₂", "note": "[Ni's share of the crystal] + 2 HCOOH → Ni(HCOO)₂ + 2 HF. In r²SCAN+rVV10 another spin of Ni(HCOO)₂ lies within 0.3 eV, which the other methods didn't calculate and may prefer.", "r²SCAN+rVV10": 2.73, "HSE06-D3(BJ)": 2.48, "rev-vdW-DF2": 2.0, "RPBE": 1.25, "ωB97M-V": 2.72}, {"member": "ZnF₂", "note": "[Zn's share of the crystal] + 2 HCOOH → Zn(HCOO)₂ + 2 HF.", "r²SCAN+rVV10": 2.33, "HSE06-D3(BJ)": 2.07, "rev-vdW-DF2": 1.83, "RPBE": 1.1, "ωB97M-V": 2.21}], "agreement": {"margin": 0.03, "all methods but RPBE": {"on_each_member's_sign": {"agree": 3, "disagree": 0}, "on_each_pair's_order": {"agree": 3, "disagree": 0}}, "all methods": {"on_each_member's_sign": {"agree": 3, "disagree": 0}, "on_each_pair's_order": {"agree": 3, "disagree": 0}}, "HSE06-D3(BJ) against r²SCAN+rVV10": {"on_each_member's_sign": {"agree": 3, "disagree": 0}, "on_each_pair's_order": {"agree": 3, "disagree": 0}, "mean_difference": -0.217, "mean_absolute_difference_as_percent_of_the_mean_size": 7.6, "mean_absolute_difference_in_changes_between_members_as_percent_of_their_mean_size": 10.4}, "rev-vdW-DF2 against r²SCAN+rVV10": {"on_each_member's_sign": {"agree": 3, "disagree": 0}, "on_each_pair's_order": {"agree": 3, "disagree": 0}, "mean_difference": -0.537, "mean_absolute_difference_as_percent_of_the_mean_size": 18.9, "mean_absolute_difference_in_changes_between_members_as_percent_of_their_mean_size": 30.4}, "ωB97M-V against r²SCAN+rVV10": {"on_each_member's_sign": {"agree": 3, "disagree": 0}, "on_each_pair's_order": {"agree": 3, "disagree": 0}, "mean_difference": -0.0933, "mean_absolute_difference_as_percent_of_the_mean_size": 3.3, "mean_absolute_difference_in_changes_between_members_as_percent_of_their_mean_size": 12.2}, "RPBE against r²SCAN+rVV10": {"on_each_member's_sign": {"agree": 3, "disagree": 0}, "on_each_pair's_order": {"agree": 3, "disagree": 0}, "mean_difference": -1.26, "mean_absolute_difference_as_percent_of_the_mean_size": 44.1, "mean_absolute_difference_in_changes_between_members_as_percent_of_their_mean_size": 36.5}}}]}